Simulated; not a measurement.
{"formula": "Na2SrMg(PO4)2", "space_group": "C2/c", "property": "surface energy and band edges", "of": {"face": "(0 0 1)", "termination": "half a plane of Sr, with O at 0.08 Å beneath it as cut"}, "method": {"name": "r²SCAN on a slab, with HSE06 for the band edges that are marked so", "program": "dft", "known_error": "In our tests on ten faces, ionisation energies were on average 0.4 eV off in HSE06 and 0.8 in r²SCAN, and up to 1.1 and 1.7 too low (MgO), and seven faces' affinities 0.3 and 0.4 eV off on average, and up to 0.9 and 1.2; the surface energy is untested."}, "notes": ["The band edges are the crystal's own, and leave out the face's states in the gap.", "The cut leaves half of one plane on each side, and a face that ends in a whole plane can have very different values.", "The cut breaks 20.8 Sr–O (2.57 to 3.01 Å) and 8.3 Na–O (2.27 Å) bonds per nm², for the two new faces together.", "The slab is bare and stoichiometric. A learned potential (PET-OMat) chose its cut and starting positions, from which r²SCAN relaxed it, with its middle held. A reconstruction may have been missed.", "The remaining notes are on the crystal's structure and ground state.", "The gap in r²SCAN is typically 20 to 30% too narrow, by our tests."], "caution": "Some of these results are doubtful; see the notes after them.", "values": {"surface_energy_J_per_m2": 0.89, "ionisation_energy_eV": 5.94, "electron_affinity_eV": -0.13, "ionisation_energy_hse06_eV": 6.77, "electron_affinity_hse06_eV": -0.35, "gap_at_face_eV": 4.96, "empty_surface_states_below_conduction_bottom_eV": 1.11, "tensile_surface_stress_averaged_over_directions_N_per_m": 0.9, "outer_atoms_move_out_from_slab_middle_A": {"Sr": -0.23}}, "structure": {"cell": {"a": 9.068, "b": 5.297, "c": 13.475, "beta": 89.94}, "sites": [["Na", "8f", 0.1674, 0.4767, 0.4111], ["Sr", "4e", 0, 0.9408, 0.25], ["Mg", "4a", 0, 0, 0], ["P", "8f", 0.1672, 0.4798, 0.1328], ["O", "8f", 0.0711, 0.2464, 0.1093], ["O", "8f", 0.1012, 0.2878, 0.5788], ["O", "8f", 0.1726, 0.4674, 0.7437], ["O", "8f", 0.1764, 0.065, 0.909]], "relaxed_in": "r²SCAN", "starting_structure": "a calculated one from the Open Quantum Materials Database", "slab": {"atoms": 112, "thickness_A": 27.0, "surface_cell": {"a": 5.3, "b": 9.07, "gamma": 90.0}}}, "ground_state": {"method": "r²SCAN", "program": "dft", "energy_above_hull_meV_per_atom": 0, "magnetic_order": "none"}, "notes_on_the_results": {"notes": ["The lowest of the face's empty states lies only 0.98 eV under the vacuum level, and so may reach well outside the face.", "The gap is wider than any in our tests, so the band edges may be off by more than in those."]}, "run_times": {"this_property": ["The learned potential PET-OMat, first guess at the structure, which DFT may not use (28 atoms): 15 s on 4 vCPUs (AMD EPYC).", "The learned potential PET-OMat, screening and relaxations of candidate slabs, 3 runs (at most 128 atoms): from 3.1 min (1 face) to 23 min (16 faces) on 16 vCPUs (AMD EPYC), summing to 30 min.", "r²SCAN relaxation in a fixed cell, 6 runs (cell with vacuum): from 25 s (56 atoms, 8 k-points, 5 steps) to 2.2 min (140 atoms, 8 k-points, 8 steps) on 16 vCPUs, summing to 7.4 min.", "r²SCAN single point, 10 runs: from 11 s (56 atoms, 24 k-points) to 74 s (168 atoms, 4 k-points, cell with vacuum) on 16 vCPUs (AMD EPYC), summing to 7.0 min.", "r²SCAN single point, 2 runs (28 atoms): 24 s (48 k-points) and 29 s (36 k-points) on 4 vCPUs (AMD EPYC).", "r²SCAN single point with band energies, 3 runs (cell with vacuum): from 1.7 min (140 atoms, 8 k-points, bands at 22 k-points) to 2.6 min (168 atoms, 4 k-points, bands at 13 k-points) on 16 vCPUs (AMD EPYC), summing to 6.3 min.", "r²SCAN single point with band energies, 2 runs (28 atoms, bands at 1 k-point): 12 s (30 k-points) and 13 s (24 k-points) on 4 vCPUs (AMD EPYC).", "HSE06 single point with band energies (28 atoms, 24 k-points, bands at 2 k-points): 21 s on 16 vCPUs (AMD EPYC).", "HSE06 single point, 3 runs (cell with vacuum): from 49 s (56 atoms, 6 k-points) to 3.3 min (112 atoms, 3 k-points) on 16 vCPUs (AMD EPYC), summing to 5.4 min.", "Together these used 15 vCPU-hours.", "These runs were for 3 cuts of its faces together."]}}